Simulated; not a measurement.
{"formula": "Ti4Ir2In5", "space_group": "P2/m", "property": "orbital make-up of the electronic states", "method": {"name": "r²SCAN, with Löwdin's projections of the states", "program": "our DFT code", "known_error": "In our tests on 61 crystals, our DFT code and VASP agreed within 0.05 eV on a centre and 1 point on a share nine times in ten, but another choice of orbitals often changes a share by 10 to 60% of itself, and typically moves a centre by 0.1 eV, or by 0.3 for an early metal's d and 0.7 for a metal's p."}, "notes": ["Our DFT code projects the states on free atoms' orbitals, made orthogonal by Löwdin's method, and our own script averages over energy, so counts and shares are approximate.", "A shell's centre is the mean energy of the middle 80% of its filled states, over all its element's atoms, and its marks are the means around their 10% and 90% points. Its count includes its share of the bonds, so a formally empty shell has one too.", "Energies are from the Fermi level, and states are counted down to −12 eV, or −17 for Ti 3d, In 5s and In 5p. A shell may have gaps between its marks, so its centre is a mean and needn't be a level. Weight in a distant band can pull a mark far out, and the centre too.", "Densities of states are of both spins, and are converged to about 5%, except beside narrow peaks and in dips. Those at the Fermi level are averaged over about 0.1 eV, so beside a steep edge they take in its tail.", "The rest of the states lies in shells that aren't named, such as most elements' outer s, or in no orbital, as between the atoms. Most metals' empty p shells aren't projected on, so their neighbours' counts and shares take in part of that weight.", "These states are calculated without spin–orbit coupling, which would split In 5p and Ir 5d."], "caution": "The crystal's structure or ground state is in some doubt; see the notes after the results.", "values": {"filled_shells": {"Ti 3d": {"electrons_per_atom": 2.9, "centre_eV": -2.09, "lower_mark_eV": -5.1, "upper_mark_eV": -0.4}, "Ir 5d": {"electrons_per_atom": 7.9, "centre_eV": -3.67, "lower_mark_eV": -5.3, "upper_mark_eV": -2.0}, "In 5s": {"electrons_per_atom": 1.1, "centre_eV": -6.06, "lower_mark_eV": -9.0, "upper_mark_eV": -2.3}, "In 5p": {"electrons_per_atom": 2.3, "centre_eV": -3.33, "lower_mark_eV": -7.5, "upper_mark_eV": -0.8}}, "states_at_the_fermi_level_per_eV_per_atom": 0.35, "mean_states_per_eV_per_atom_in_ranges_from_the_fermi_level": {"−1.5 to 0 eV": 0.58, "−0.3 to 0 eV": 0.4, "0 to 0.3 eV": 0.52, "0 to 1.5 eV": 1.03}, "shares_at_the_fermi_level_percent": {"Ti 3d": 72, "In 5p": 15, "Ir 5d": 8, "In 5s": 2, "the rest": 3}, "states_at_the_fermi_level_per_eV_per_atom_of_its_element": {"Ti 3d": 0.7, "Ir 5d": 0.15, "In 5s": 0.014, "In 5p": 0.11}}, "structure": {"cell": {"a": 7.462, "b": 3.025, "c": 9.202, "beta": 93.66}, "sites": [["Ti", "2m", 0.2964, 0, 0.5719], ["Ti", "2m", 0.302, 0, 0.1471], ["Ir", "2n", 0.4133, 0.5, 0.3624], ["In", "1b", 0, 0.5, 0], ["In", "2n", 0.0296, 0.5, 0.3335], ["In", "2n", 0.3513, 0.5, 0.8663]], "relaxed_in": "r²SCAN", "starting_structure": "a calculated one from the Alexandria database"}, "ground_state": {"method": "r²SCAN", "program": "our DFT code", "energy_above_hull_meV_per_atom": 33, "magnetic_order": "antiferromagnetic", "kind_of_order_is_decided_in_this_method": false}, "notes_on_the_results": {"notes": ["Within 1.5 eV of the Fermi level the density of states, per eV and atom and averaged over about 0.1 eV, is highest (1.47) at +1.15 eV. Within 1.5 eV of the Fermi level it is lowest (0.35) at the Fermi level.", "The remaining notes are on the crystal's structure and ground state.", "The magnetic order is undecided, since the lowest states are too close to rank with confidence. Only some starts reach its moments, and DFT often gives such a metal moments that the real one lacks, so this one's may not be real."]}, "run_times": {"this_property": ["Our DFT code, r²SCAN single point with density of states (22 atoms, 180 k-points, 792-point k-mesh for the density of states, spin-polarised): 7.7 min on 16 vCPUs (AMD EPYC)."]}}